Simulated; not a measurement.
{"formula": "Ca2SiN2", "space_group": "Cmce", "property": "optical response and colour of a metal", "method": {"name": "r²SCAN", "program": "dft", "known_error": "In our tests on 21 metals, its reflectance near 633 nm missed the measured one by 4 percentage points in the median, but by 19 to 28 in copper, TiN and AuAl₂, and in an earlier test by 38 in VN."}, "notes": ["The spectrum is that of independent particles, without local fields or spin–orbit coupling. The free electrons' damping isn't calculated, but taken as 0.1 eV. The transitions between bands are smeared by 0.1 eV, and their lifetimes, which would smooth peaks and dips, are left out.", "A reflectance is a flat surface's at normal incidence, and the colour is that of its mirror reflection in daylight. They and ε are means over polarisations. The film is free-standing and has that mean ε, and the sunlight is AM1.5G. The sphere is far smaller than the wavelength, and a value for a range is a mean over photon energy. The dip is the lowest clear local minimum from 390 to 750 nm, and its place is only rough."], "caution": "Some of these results are doubtful; see the notes after them.", "structure": {"cell": {"a": 4.98, "b": 10.715, "c": 11.341}, "sites": [["Ca", "8f", 0, 0.0496, 0.1399], ["Ca", "8f", 0, 0.1417, 0.562], ["Si", "8f", 0, 0.2355, 0.321], ["N", "8f", 0, 0.0783, 0.3579], ["N", "8f", 0, 0.1591, 0.9348]], "relaxed_in": "r²SCAN", "starting_structure": "a guess, made by putting other elements into a known structure and scaling its cell"}, "values": {"unscreened_plasma_energy_of_free_electrons_eV": null, "polarisation_of_plasmon_and_onset": "none, as they are those of the mean ε", "lowest_plasmon_eV": null, "interband_onset_eV": null, "reflectance_percent": {"450 nm": 20, "550 nm": 18, "633 nm": 16, "650 nm": 15}, "permittivity_at_633_nm": {"ε1": 5.5, "ε2": 0.9}, "dip_in_reflectance": {"wavelength_nm": 670, "reflectance_percent": 15}, "interband_ε2": {"0.5 eV": 11, "0.75 eV": 2.7, "1 eV": 0.93, "1.25 eV": 0.48, "1.5 eV": 0.51, "2 eV": 0.94, "3 eV": 2.2, "5 eV": 5.8}, "colour_CIELAB": {"L*": 49, "a*": -1, "b*": -6, "C*": 6}, "sunlight_absorbed_by_an_opaque_piece_percent": 71, "daylight_through_a_10_nm_film_percent": 82, "width_of_hyperbolic_range_eV": 1.36, "absorption_of_a_small_sphere_in_water_um2_per_um3": {"400 to 700 nm": 4.3, "700 to 1350 nm": 13}, "mean_interband_ε2_from_800_to_2500_nm": 2.0}, "ground_state": {"method": "r²SCAN", "program": "dft", "energy_above_hull_meV_per_atom": 64, "magnetic_order": "none"}, "notes_on_the_results": {"notes": ["In this method it is a semimetal, whose few free carriers depend on how the Fermi level is smeared. Their plasma energy comes out about 1.0 eV (1.6 along a, 0.2 along b and 0.8 along c), which is too rough to count as a value, and the plasmon gets none either.", "Up to 8 eV, the mean ε₂ of the transitions between bands has a local peak of 6.4 at 3.9 eV. It is already over 1 at 0.3 eV, the lowest energy that is looked at, so no onset is given. But it falls under 1 higher up. Counting only energies below 5 eV, it stays there longest from 0.98 eV, and that stretch ends at 2.08 eV.", "At 633 nm, by axis, ε is 1.6 + 0.69i along a, 7.6 + 0.79i along b and 7.4 + 1.2i along c. Depending on the polarisation, it reflects 3% along a, 22% along b and 22% along c, a contrast of 19 points.", "Between 0.5 and 5 eV, a small sphere of it in water absorbs with its most prominent peak at 1.41 eV, where its cross-section for each volume is 73 μm² per μm³ and ε is −3.4 + 0.68i for the polarisation that absorbs most. The sphere's plasmon needs ε₁ near −3.5 and a small ε₂.", "From 0.32 eV to 1.68 eV the crystal is hyperbolic: ε₁ is negative for one polarisation and positive for another, and in both larger in size than ε₂. The loss matters least at 1.16 eV, where ε is −8.1 + 1.3i along a, 6.2 + 0.26i along b and 5.9 + 0.35i along c. Its lower end is set by the negative ε₁, and just beyond it ε is −11 + 11i along c. Its upper end is set by the negative ε₁, and just beyond it ε is −0.40 + 0.44i along a.", "The remaining notes are on the crystal's structure and ground state.", "The ground state's bands, in r²SCAN, touch or overlap only slightly, and that functional can close a real gap."]}, "run_times": {"this_property": ["r²SCAN single point with independent-particle optics (20 atoms, 192 k-points, 132 empty bands): 32 min on 16 vCPUs (AMD EPYC)."]}}